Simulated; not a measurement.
{"formula": "Rb2TcI4Br2", "space_group": "C2/m", "property": "band gap and magnetic moments under pressure", "method": {"name": "r²SCAN+rVV10, from cells of slightly less and more volume with the shape and atoms relaxed, at 0 K", "program": "dft", "known_error": "In our tests of r²SCAN on nine mostly stiff crystals without moments, the gap's dE/d ln V was on average 1.0 eV from the measured one and its dE/dP 7 meV per GPa, though a soft crystal's error per GPa can be many times that, and those tests say nothing of a magnet's slopes."}, "notes": ["The slopes leave out spin–orbit coupling, which can change them.", "The remaining notes are on the crystal's structure and ground state.", "Without a U, the gap in r²SCAN+rVV10 of a compound with moments on an open d shell can be several times too narrow.", "r²SCAN+rVV10 can choose the wrong magnetic order, or give one to a crystal that really has none."], "values": {"gap_slope_with_pressure_meV_per_GPa": -83.3, "gap_slope_with_log_volume_eV": 1.26, "least_direct_gap_slope_with_log_volume_eV": 1.26, "log_moment_slope_with_log_volume": 0.14, "hydrostatic_bulk_modulus_GPa": 15.2}, "structure": {"cell": {"a": 10.383, "b": 11.42, "c": 7.629, "beta": 133.05}, "sites": [["Rb", "4h", 0, 0.2273, 0.5], ["Tc", "2a", 0, 0, 0], ["I", "4g", 0, 0.2408, 0], ["I", "4i", 0.2822, 0, 0.4872], ["Br", "4i", 0.2077, 0, 0.9355]], "relaxed_in": "r²SCAN+rVV10", "starting_structure": "a calculated one from the Alexandria database"}, "ground_state": {"method": "r²SCAN+rVV10", "program": "dft", "energy_above_hull_meV_per_atom": 2, "band_gap_eV": 1.25, "band_gap_with_spin_orbit_eV": 1.15, "magnetic_order": "antiferromagnetic"}, "notes_on_the_results": {"notes": ["With 2% less and more volume (steps of 0.02 in ln V), and the shape and atoms relaxed, in the same magnetic order, the pressure changes by +0.33 and −0.28 GPa, which is a bulk modulus of 15.2 GPa. Each 1% of volume changes a by 0.45%, b by 0.28% and c by 0.32%, and the angles too.", "The r²SCAN+rVV10 gap changes by −26 meV when squeezed and by +25 meV when stretched, so dE/d ln V is 1.26 eV and dE/dP is −83.3 meV per GPa.", "The gap stays direct, so the least direct gap has nearly the same slope.", "The integral of the spin density's size, which is 0.38 μB per atom, changes by −0.28% when squeezed and by +0.26% when stretched, so d ln m/d ln V is 0.14."]}, "run_times": {"this_property": ["r²SCAN+rVV10 relaxation in a fixed cell, 11 runs (18 atoms, 60 k-points, spin-polarised): from 40 s (1 step) to 1.8 min (3 steps) on 16 vCPUs (Intel Xeon), summing to 13 min.", "r²SCAN+rVV10 single point with band energies, 3 runs (18 atoms, 60 k-points, bands at 49 k-points, spin-polarised): 51 s to 1.7 min each on 16 vCPUs (Intel Xeon), summing to 3.6 min.", "Together these used 4.4 vCPU-hours."]}}